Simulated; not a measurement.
{"material": "amorphous SnO₂", "defect": "Sn vacancy", "method": "These results are calculated by density functional theory, in the hybrid HSE06 unless a key names another functional. The film is modelled by 6 periodic cells, with no surface, which were chosen from 8 for a low energy and a wide gap. First the learned potential PET-MAD-S 1.6 quenched them from the melt at about 60 K/ps, with springs to keep hot anions from pairing. r²SCAN then aged each by keeping whichever of over 100 local disturbances lowered it, and r²SCAN+rVV10 relaxed it to zero stress. Plain r²SCAN then relaxed its atoms once more. Each site is a random Sn atom of a cell. The film only relaxes about the defect, and isn't melted or annealed with it. The search can move the defect by a bond or more, and to another place at each charge. Our plane-wave PAW DFT code relaxed each charge at fixed volume and spin, first in r²SCAN (500 eV) from distorted starts and from the neighbouring charges' structures, and then in HSE06 (450 eV) from the best of those, at the k-point (¼, ¼, ¼), with Γ too for the band edges. Spin–orbit coupling and zero-point motion are left out. Charged cells have Kumagai and Oba's correction, and vertical levels that of Gake et al., both in our own code, with the film's dielectric constants from perturbation theory in r²SCAN, at Γ in one to three of its cells.", "known_error": "In our tests, mostly on vacancies, H and main-group guests in oxides and nitrides, a site's thermodynamic level in HSE06 moved by 0.05 eV in VASP at the same structures (root mean square), by 0.2 in a cell four times as large, and by 0.2 with 60% more starts, which moved a mean of six sites by 0.1. Most hardly moved, and a few by 1 eV or more. Those starts moved HSE06's vertical levels by 0.4 eV, and formation energies in both HSE06 and r²SCAN by 0.2, apart from two sites in Si₃N₄. Where we compared them, HSE06's gaps of such cells lay from about 1.5 eV under measured ones (SiO₂ and AlN) to about 1 over (Nb₂O₅), so whether a level near an edge is in a real film's gap isn't settled.", "check_against_measurements": "In HSE06, eleven vertical levels in amorphous oxides were 0.9 eV from measured absorption, photoemission and detrapping energies (root mean square), which misses our bar of 0.6, though an absorption also has the attraction that these leave out. The error in a change was 1.2 eV, against 2.1 for predicting none. HSE06's thermodynamic levels in two silicate glasses failed against redox potentials in melts: under 80% of pairs were in order, and changes were worse than predicting none. A melt compensates each charge and these cells don't, and the errors follow the defect's charge, by about 1 eV for each unit.", "definitions": "A level is the Fermi level at which two relaxed charges are equal in energy, whatever barrier lies between them. A vertical level keeps the atoms of its first charge, and has no attraction between electron and hole. Each method's edges are its own highest filled and lowest empty levels of the same cell with nothing added. They can be tail states, and they and the film's own traps can lie on the miscoordinated atoms that a fast quench leaves. U is the level at which a charge gains an electron less that at which it loses one. It is given only at sites where every carrier is on or beside the defect, so its mean needn't be the difference of the mean levels. A carrier counts as spread if under about half of it lies in a sphere of 15 atoms' volume. So small a cell can't hold a shallow, hydrogen-like state. A state with no unpaired electron is spin-restricted. Each method has its own state of each charge, which is the lowest that it found, except that one with a spread carrier has to be 0.7 eV lower to count, and one with a carrier trapped elsewhere 0.5 eV. Charges that weren't tried can be lower, as the film itself can trap further carriers. A bond is any contact within 0.45 Å of the covalent radii's sum that no third atom bridges at over 80°. Formation energies have the Fermi level at the method's own valence edge, and exchange atoms with grey Sn. They leave out what the glass itself gained, where undoing the defect shows a gain. An atom's spin or share is that in its Voronoi cell.", "charges_tried": ["−2", "−3", "−4"], "site": "2 of 6", "place_angstrom": [3.28, 1.38, 4.55], "bonds_of_the_Sn_that_was_there_in_r2scan": "O at 2.00, O at 2.05, O at 2.06, O at 2.09, O at 2.11, O at 2.18 Å", "the_host_cells_atoms_by_number_of_bonds_in_r2scan": {"O": {"2": 4, "3": 56, "4": 10}, "Sn": {"5": 3, "6": 23, "7": 9}}, "structure_before_relaxing_made_from_the_r2scan_host": {"lattice_angstrom": [[10.684, 0.079, 0.091], [0.08, 10.885, -0.534], [0.09, -0.547, 10.943]], "positions_angstrom": {"O1": [8.54, 5.95, 9.54], "O2": [9.64, 9.65, 10.54], "O3": [2.0, 9.59, 6.61], "O4": [3.53, 5.63, 8.74], "O5": [5.87, 1.41, 10.62], "O6": [6.85, 0.11, 1.26], "O7": [3.87, 0.98, 1.04], "O8": [8.91, 6.04, 1.43], "O9": [4.25, 3.49, 10.02], "O10": [4.95, 7.93, 4.09], "O11": [1.84, 1.67, 6.07], "O12": [7.99, 8.51, 0.15], "O13": [8.83, 10.23, 6.67], "O14": [2.06, 0.23, 3.37], "O15": [10.3, 2.63, 3.07], "O16": [9.16, 7.64, 7.23], "O17": [1.13, 5.46, -0.35], "O18": [10.37, 3.08, 8.44], "O19": [6.33, 6.54, 7.89], "O20": [7.32, 1.77, 6.34], "O21": [7.61, 7.57, 5.33], "O22": [5.47, 6.43, 10.62], "O23": [8.42, 0.75, 9.79], "O24": [5.09, 8.65, 7.17], "O25": [8.56, 5.65, 3.9], "O26": [0.25, 7.4, 5.25], "O27": [2.28, 2.73, 3.47], "O28": [2.45, 8.67, 4.12], "O29": [8.01, 2.98, 4.08], "O30": [2.71, 10.86, 9.08], "O31": [10.23, 0.19, 2.75], "O32": [5.16, 9.18, 9.87], "O33": [7.83, -0.03, 3.62], "O34": [2.99, 7.88, 9.74], "O35": [8.17, 4.74, 6.55], "O36": [3.17, 7.04, 6.53], "O37": [9.96, 8.47, 2.33], "O38": [4.56, 3.54, 1.83], "O39": [2.04, 3.08, 0.85], "O40": [3.33, 5.92, 1.43], "O41": [6.21, 5.95, 1.94], "O42": [7.56, 8.81, 8.74], "O43": [4.84, 2.38, 5.44], "O44": [2.49, 4.12, 6.51], "O45": [5.7, 3.92, 7.39], "O46": [1.6, 10.46, 0.39], "O47": [0.34, 8.66, 8.39], "O48": [0.48, 5.07, 2.32], "O49": [5.03, 0.73, 3.43], "O50": [10.56, 10.27, 4.71], "O51": [9.55, 3.29, 11.33], "O52": [2.69, 5.81, 3.93], "O53": [1.7, 7.96, 1.78], "O54": [6.39, -0.06, 8.2], "O55": [0.21, 0.35, 8.24], "O56": [5.79, 5.1, 4.61], "O57": [9.85, 1.99, 6.09], "O58": [2.15, 2.53, 8.98], "O59": [0.2, 1.68, 0.08], "O60": [10.86, 7.25, 10.48], "O61": [7.4, 2.97, 1.64], "O62": [6.3, 10.06, 5.16], "O63": [7.15, 8.34, 2.58], "O64": [0.75, 5.83, 7.62], "O65": [4.14, 1.62, 8.04], "O66": [10.81, 4.8, 5.43], "O67": [3.81, -0.05, 5.98], "O68": [7.86, 2.95, 8.66], "O69": [4.33, 9.07, 1.82], "O70": [6.73, 4.84, -0.43], "Sn71": [3.39, 7.47, 2.79], "Sn72": [6.72, -0.47, 10.16], "Sn73": [9.26, 6.26, 5.73], "Sn74": [2.43, 4.4, 2.45], "Sn75": [11.27, 3.11, 10.31], "Sn76": [6.7, 6.65, 3.78], "Sn77": [5.98, 9.79, 3.19], "Sn78": [-0.05, 9.17, 6.4], "Sn79": [3.5, 9.87, 0.16], "Sn80": [9.11, 4.2, 2.53], "Sn81": [7.84, 2.51, 10.61], "Sn82": [1.68, 6.39, 9.24], "Sn83": [3.55, 2.18, -0.57], "Sn84": [7.34, 6.72, 0.41], "Sn85": [6.68, 3.61, 5.5], "Sn86": [8.7, 9.86, 1.45], "Sn87": [0.61, 3.25, 6.6], "Sn88": [1.08, 1.45, 1.98], "Sn89": [4.81, 7.34, 8.83], "Sn90": [10.78, 6.82, 1.3], "Sn91": [2.24, 0.61, 7.71], "Sn92": [4.94, 5.12, 0.56], "Sn93": [7.27, 4.88, 8.37], "Sn94": [0.85, 9.46, 3.05], "Sn95": [3.68, 8.76, 5.74], "Sn96": [0.62, 10.27, 9.58], "Sn97": [3.81, 3.76, 8.0], "Sn98": [8.89, 1.33, 7.81], "Sn99": [5.7, 1.81, 1.82], "Sn100": [1.74, 5.98, 5.78], "Sn101": [5.56, 0.88, 6.69], "Sn102": [9.27, 7.87, 9.33], "Sn103": [7.16, 8.94, 6.75], "Sn104": [9.19, 1.29, 4.32]}}, "gap_in_hse06_ev": 2.18, "gap_in_r2scan_ev": 1.09, "levels": [{"charges": "−2/−3", "above_valence_edge_in_hse06_ev": 2.14, "below_conduction_edge_in_hse06_ev": 0.04, "above_valence_edge_in_r2scan_ev": 1.6}, {"charges": "−3/−4", "above_valence_edge_in_hse06_ev": 1.8, "below_conduction_edge_in_hse06_ev": 0.38, "above_valence_edge_in_r2scan_ev": 0.55}, {"charges": "−2/−4", "above_valence_edge_in_hse06_ev": 1.97, "below_conduction_edge_in_hse06_ev": 0.21, "above_valence_edge_in_r2scan_ev": 1.08}], "vertical_levels": [{"from_charge": "−3", "to_charge": "−4", "above_valence_edge_in_hse06_ev": 3.3, "below_conduction_edge_in_hse06_ev": -1.13, "notes_on_hse06": ["Here it lies within the conduction band."]}], "u_by_charge_in_hse06_ev": {"−3": -0.35}, "states_in_hse06": [{"charge": "−2", "unpaired_electrons": 0, "carriers": "on or beside the defect", "lowest_of_the_charges_tried_at_fermi_levels": "below 1.97 eV", "formation_energy_in_r2scan_ev": 9.97, "correction_included_in_hse06_ev": 1.02, "Sn_atoms_that_moved_over_1.2_angstrom_and_may_have_moved_the_defect": 1, "new_bonds_between_anions": ["O15–O27 at 1.44 Å"], "other_minima": [{"uncorrected_energy_over_this_in_hse06_ev": 0.47, "unpaired_electrons": 2, "carriers": "some trapped elsewhere in the film"}], "unpaired_electrons_tried_in_either_method": [0, 2], "starts": {"HSE06": 4, "r²SCAN": 25}, "largest_force_ev_per_angstrom": 0.012, "relaxed_positions_of_atoms_that_moved_over_0.15_angstrom": {"O1": [8.41, 6.12, 9.79], "O2": [9.8, 9.7, 10.17], "O3": [1.87, 9.56, 6.3], "O5": [5.84, 1.36, 10.39], "O6": [7.5, 0.69, 0.94], "O7": [3.39, 1.09, 0.74], "O8": [8.91, 6.25, 1.41], "O10": [4.8, 7.52, 4.25], "O11": [1.74, 1.77, 5.92], "O12": [7.96, 8.82, 0.24], "O13": [8.78, 10.15, 6.49], "O14": [2.29, 0.03, 2.87], "O15": [10.28, 3.02, 3.51], "O19": [6.32, 6.47, 8.08], "O20": [7.3, 1.74, 6.75], "O21": [7.48, 7.4, 5.4], "O23": [8.4, 0.78, 9.64], "O24": [5.1, 8.43, 7.13], "O27": [1.01, 2.76, 3.25], "O29": [7.81, 2.54, 4.23], "O30": [2.78, 10.83, 8.61], "O31": [10.33, 0.65, 2.53], "O32": [5.2, 9.25, 10.06], "O33": [8.09, -0.2, 3.49], "O35": [8.18, 4.75, 6.75], "O36": [2.96, 7.1, 6.62], "O37": [10.13, 8.8, 2.07], "O38": [4.41, 3.6, 2.21], "O39": [1.92, 3.27, 0.93], "O43": [5.3, 2.27, 5.17], "O46": [1.54, 10.27, 0.06], "O47": [0.42, 8.55, 8.17], "O48": [0.39, 5.31, 2.29], "O49": [5.41, 0.71, 2.87], "O50": [10.62, 10.41, 4.49], "O51": [9.6, 3.14, 11.43], "O52": [2.57, 5.73, 3.97], "O54": [6.21, -0.25, 8.13], "O55": [0.17, 0.28, 7.99], "O56": [6.01, 4.63, 4.43], "O58": [2.25, 2.64, 8.98], "O59": [0.47, 1.65, -0.22], "O61": [7.38, 3.36, 1.87], "O62": [6.32, 9.99, 4.99], "O63": [7.01, 8.14, 2.64], "O65": [4.19, 1.76, 7.85], "O67": [3.85, -0.21, 6.14], "O68": [8.04, 3.08, 8.91], "O70": [6.71, 4.78, -0.26], "Sn74": [2.23, 4.43, 2.49], "Sn76": [6.57, 6.5, 3.89], "Sn77": [6.25, 9.93, 3.0], "Sn79": [3.5, 9.92, 0.35], "Sn80": [9.15, 4.45, 2.37], "Sn81": [7.74, 2.35, 10.8], "Sn83": [3.76, 2.05, -0.97], "Sn84": [7.22, 7.07, 0.68], "Sn85": [6.85, 3.51, 5.86], "Sn86": [9.0, 10.31, 1.1], "Sn88": [1.43, 1.32, 1.57], "Sn89": [4.86, 7.38, 8.97], "Sn90": [10.79, 7.01, 1.19], "Sn91": [2.32, 0.56, 7.27], "Sn92": [4.94, 5.01, 0.69], "Sn93": [7.26, 4.88, 8.68], "Sn94": [1.04, 9.56, 2.91], "Sn96": [0.82, 10.23, 9.22], "Sn98": [8.99, 1.44, 7.88], "Sn99": [5.92, 2.61, 3.19], "Sn101": [5.54, 0.78, 6.56], "Sn104": [9.35, 1.17, 4.34]}}, {"charge": "−3", "unpaired_electrons": 1, "carriers": "on or beside the defect", "formation_energy_in_r2scan_ev": 11.57, "correction_included_in_hse06_ev": 1.82, "Sn_atoms_that_moved_over_1.2_angstrom_and_may_have_moved_the_defect": 1, "atoms_with_most_spin": [{"atom": "O27", "spin": 0.63, "from_where_the_vacancy_was_made_angstrom": 2.4, "bonds": "Sn at 2.04, Sn at 2.14 Å"}, {"atom": "O15", "spin": 0.35, "from_where_the_vacancy_was_made_angstrom": 4.3, "bonds": "Sn at 2.00, Sn at 2.06 Å"}], "other_minima": [{"uncorrected_energy_over_this_in_hse06_ev": 0.35, "unpaired_electrons": 1}], "unpaired_electrons_tried_in_either_method": [1], "starts": {"HSE06": 4, "r²SCAN": 22}, "largest_force_ev_per_angstrom": 0.037, "relaxed_positions_of_atoms_that_moved_over_0.15_angstrom": {"O1": [8.48, 6.05, 9.7], "O2": [9.79, 9.72, 10.19], "O3": [1.9, 9.57, 6.36], "O5": [5.87, 1.38, 10.45], "O6": [7.35, 0.33, 1.08], "O7": [3.42, 1.11, 0.77], "O8": [8.95, 6.18, 1.4], "O10": [4.81, 7.52, 4.25], "O11": [1.73, 1.76, 5.97], "O12": [8.14, 8.64, 0.22], "O14": [2.38, -0.08, 2.81], "O15": [10.14, 2.92, 3.33], "O16": [9.02, 7.56, 7.26], "O19": [6.31, 6.52, 8.07], "O20": [7.29, 1.76, 6.76], "O21": [7.48, 7.43, 5.39], "O24": [5.09, 8.47, 7.14], "O27": [1.63, 2.62, 3.34], "O29": [7.72, 2.52, 4.24], "O30": [2.79, 10.86, 8.64], "O31": [10.45, 0.5, 2.56], "O32": [5.16, 9.26, 10.05], "O33": [8.16, -0.18, 3.53], "O35": [8.16, 4.77, 6.7], "O36": [2.98, 7.1, 6.62], "O37": [10.13, 8.71, 2.13], "O38": [4.44, 3.61, 2.17], "O39": [1.92, 3.3, 0.87], "O43": [5.25, 2.3, 5.19], "O46": [1.56, 10.28, 0.05], "O47": [0.38, 8.57, 8.18], "O48": [0.43, 5.26, 2.3], "O49": [5.36, 0.72, 2.95], "O50": [10.65, 10.42, 4.52], "O54": [6.23, -0.23, 8.15], "O55": [0.16, 0.29, 8.02], "O56": [6.0, 4.66, 4.42], "O58": [2.26, 2.65, 8.97], "O59": [0.47, 1.65, -0.17], "O61": [7.38, 3.29, 1.82], "O62": [6.34, 10.0, 4.98], "O63": [7.04, 8.16, 2.61], "O65": [4.22, 1.76, 7.87], "O67": [3.86, -0.2, 6.16], "O68": [7.99, 3.09, 8.85], "O69": [4.49, 8.95, 1.87], "Sn74": [2.29, 4.37, 2.52], "Sn76": [6.58, 6.53, 3.86], "Sn77": [6.31, 9.96, 2.97], "Sn78": [-0.08, 9.24, 6.26], "Sn79": [3.49, 9.92, 0.42], "Sn80": [9.19, 4.39, 2.39], "Sn81": [7.73, 2.46, 10.75], "Sn83": [3.77, 2.06, -0.94], "Sn84": [7.27, 6.96, 0.62], "Sn85": [6.81, 3.51, 5.84], "Sn86": [9.04, 10.19, 1.14], "Sn88": [1.49, 1.35, 1.62], "Sn89": [4.85, 7.41, 8.98], "Sn90": [10.83, 6.96, 1.2], "Sn91": [2.34, 0.57, 7.31], "Sn93": [7.26, 4.91, 8.6], "Sn94": [1.04, 9.57, 2.9], "Sn96": [0.82, 10.24, 9.26], "Sn99": [5.9, 2.61, 3.18], "Sn101": [5.55, 0.78, 6.55], "Sn104": [9.39, 1.25, 4.28]}}, {"charge": "−4", "unpaired_electrons": 0, "lowest_of_the_charges_tried_at_fermi_levels": "above 1.97 eV", "formation_energy_in_r2scan_ev": 12.13, "correction_included_in_hse06_ev": 2.9, "Sn_atoms_that_moved_over_1.2_angstrom_and_may_have_moved_the_defect": 1, "unpaired_electrons_tried_in_either_method": [0], "starts": {"HSE06": 2, "r²SCAN": 11}, "largest_force_ev_per_angstrom": 0.013, "relaxed_positions_of_atoms_that_moved_over_0.15_angstrom": {"O1": [8.49, 6.04, 9.7], "O2": [9.78, 9.72, 10.21], "O3": [1.91, 9.57, 6.41], "O5": [5.85, 1.37, 10.46], "O6": [7.34, 0.29, 1.09], "O7": [3.45, 1.06, 0.82], "O10": [4.82, 7.52, 4.27], "O11": [1.71, 1.72, 5.99], "O12": [8.14, 8.62, 0.23], "O14": [2.41, -0.19, 2.82], "O15": [10.07, 2.84, 3.22], "O16": [9.01, 7.56, 7.27], "O17": [1.05, 5.55, -0.44], "O19": [6.32, 6.51, 8.08], "O20": [7.28, 1.76, 6.77], "O21": [7.49, 7.44, 5.4], "O24": [5.09, 8.46, 7.16], "O27": [2.05, 2.54, 3.28], "O29": [7.64, 2.51, 4.25], "O30": [2.79, 10.88, 8.69], "O31": [10.5, 0.43, 2.6], "O32": [5.15, 9.23, 10.07], "O33": [8.16, -0.18, 3.54], "O36": [2.97, 7.08, 6.62], "O37": [10.12, 8.66, 2.14], "O38": [4.54, 3.59, 2.09], "O39": [2.04, 3.32, 0.76], "O43": [5.22, 2.29, 5.19], "O46": [1.57, 10.25, 0.06], "O47": [0.38, 8.57, 8.2], "O49": [5.34, 0.67, 2.96], "O50": [10.65, 10.38, 4.55], "O54": [6.23, -0.24, 8.16], "O55": [0.16, 0.29, 8.06], "O56": [5.96, 4.7, 4.45], "O57": [9.72, 2.07, 6.08], "O58": [2.25, 2.65, 8.96], "O59": [0.48, 1.64, -0.08], "O61": [7.38, 3.26, 1.81], "O62": [6.35, 10.0, 5.0], "O63": [7.08, 8.15, 2.63], "O65": [4.21, 1.75, 7.87], "O67": [3.86, -0.21, 6.16], "O68": [7.98, 3.07, 8.84], "O69": [4.51, 8.89, 1.88], "Sn74": [2.33, 4.3, 2.52], "Sn76": [6.59, 6.53, 3.87], "Sn77": [6.31, 9.93, 2.98], "Sn79": [3.48, 9.88, 0.46], "Sn80": [9.18, 4.35, 2.39], "Sn81": [7.72, 2.45, 10.75], "Sn83": [3.71, 2.11, -0.85], "Sn84": [7.29, 6.93, 0.61], "Sn85": [6.78, 3.52, 5.83], "Sn86": [9.04, 10.16, 1.16], "Sn88": [1.56, 1.37, 1.73], "Sn89": [4.84, 7.39, 8.99], "Sn91": [2.37, 0.57, 7.34], "Sn93": [7.27, 4.9, 8.59], "Sn94": [1.02, 9.53, 2.92], "Sn96": [0.82, 10.25, 9.3], "Sn99": [5.88, 2.56, 3.16], "Sn101": [5.54, 0.78, 6.56], "Sn104": [9.37, 1.29, 4.25]}}]}